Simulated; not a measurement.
{"formula": "CaYGa2", "space_group": "Amm2", "property": "electric field gradients and quadrupole couplings", "method": {"name": "r²SCAN", "program": "dft", "known_error": "In our tests on 74 crystals, 83 quadrupole couplings of various elements lay typically 10% from the measured ones, and within 25% four times in five, though small ones can be far off."}, "notes": ["The gradients are for atoms at rest. Vzz is the tensor's principal value of largest size. A coupling is the size of eQVzz/h, for the isotope's tabulated quadrupole moment Q (Stone, IAEA, INDC(NDS)-0833, 2021). A site's number counts its element's sites in the structure's order."], "caution": "Some of these results are doubtful; see the notes after them.", "structure": {"cell": {"a": 4.156, "b": 4.341, "c": 11.03}, "sites": [["Ca", "2a", 0, 0, 0], ["Y", "2b", 0.5, 0, 0.2785], ["Ga", "2a", 0, 0, 0.7152], ["Ga", "2b", 0.5, 0, 0.5728]], "relaxed_in": "r²SCAN", "starting_structure": "a calculated one from the Open Quantum Materials Database"}, "values": {"sites": {"Ca": {"Vzz_1e21_V_per_m2": -0.95, "asymmetry": 0.84, "isotope": "43Ca", "quadrupole_coupling_size_MHz": 0.942, "highest_NQR_line_MHz": 0.187}, "Y": {"Vzz_1e21_V_per_m2": -2.2, "asymmetry": 0.15}, "Ga1": {"Vzz_1e21_V_per_m2": -2.31, "asymmetry": 0.28, "Vzz_axis": "along b", "isotope": "69Ga", "quadrupole_coupling_size_MHz": 9.57, "highest_NQR_line_MHz": 4.85}, "Ga2": {"Vzz_1e21_V_per_m2": -3.58, "asymmetry": 0.24, "Vzz_axis": "along c", "isotope": "69Ga", "quadrupole_coupling_size_MHz": 14.8, "highest_NQR_line_MHz": 7.47}}}, "ground_state": {"method": "r²SCAN", "program": "dft", "energy_above_hull_meV_per_atom": 23, "magnetic_order": "none"}, "notes_on_the_results": {"notes": ["By Löwdin's projections, Ga1's p orbital along the axis of Vzz holds 0.97 electrons, and the two across it 0.84 each on average; Ga2's p orbital along the axis of Vzz holds 0.94 electrons, and the two across it 0.82 each on average. These counts move charge from anions to cations, so they compare only between sites with like neighbours, and to about 0.03 electron. In our tests an imbalance of under 0.2 electron followed the gradient poorly.", "At Ca and Y, a coarser mesh of k-points may change the gradient by up to a quarter, or by 0.04 × 10²¹ V/m² where it is small.", "Where the asymmetry is near 1, Vzz's sign and axis say little."]}, "run_times": {"this_property": ["r²SCAN single point with electric field gradients, 2 runs (4 atoms): 20 s (4,000 k-points) and 39 s (10,164 k-points) on 16 vCPUs (AMD EPYC).", "r²SCAN single point (4 atoms, 2,048 k-points): 56 s on 4 vCPUs (AMD EPYC).", "Together these used 19 vCPU-minutes."]}}